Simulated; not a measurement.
{"formula": "GaAs", "space_group": "F-43m", "property": "relaxed structure and ground state", "method": {"name": "HSEsol", "program": "dft", "in_general": "The crystal is relaxed with density functional theory in a plane-wave PAW code, using HSEsol, a hybrid of PBEsol with a quarter of exact exchange at short range, with spin. DFT starts from a learned potential's guess (PET-MAD or PET-OMat) where that lies near the starting structure, and from the starting structure too where the guess goes far. A few collinear magnetic orders are tried wherever a moment survives, and the relaxation keeps the starting symmetry unless such an order lowers it. All this is at 0 K, for perfectly ordered crystals, without zero-point energy, spin–orbit coupling, a Hubbard U or long-range dispersion forces. Here r²SCAN relaxes each crystal first and searches its magnetic orders. HSEsol then relaxes it again on a coarser k-mesh, and its energy is corrected to the usual mesh by the change that r²SCAN shows between the two. In HSE06, where we tested it, that leaves an error of about 2 meV per atom in an insulator, and up to 20 in a metal. Where both functionals give a crystal no moments and a gap of over 0.15 eV, and r²SCAN shows that the coarser mesh displaces its structure, that is corrected in the same way.", "caveats": ["HSEsol keeps HSE06's screening length, which HSE06's authors chose partly by its agreement with 13 solids' measured band gaps, and this crystal may have been among them."]}, "structure": {"cell": {"a": 5.629}, "sites": [["Ga", "4a", 0, 0, 0], ["As", "4c", 0.25, 0.25, 0.25]], "relaxed_in": "HSEsol", "starting_structure": "a measured one from the Crystallography Open Database", "before_relaxation": {"space_group": "F-43m", "cell": {"a": 5.654}, "sites": [["Ga", "4a", 0, 0, 0], ["As", "4c", 0.25, 0.25, 0.25]]}}, "values": {"volume_Å3_per_atom": 22.29, "density_g_per_cm3": 5.39, "formation_energy_eV_per_atom": -0.45, "band_gap_eV": 1.42, "least_direct_gap_eV": 1.42, "magnetic_order": "none"}, "measured": ["Measured at an unlisted temperature: a = 5.654 Å (Wyckoff, Crystal Structures, volume 1, 1963; COD 9008845). The relaxed volume is 1.3% smaller."], "notes_on_the_results": {"notes": ["Relaxed GaAs: space group F-43m, 2 atoms in the primitive cell, 22.29 Å³ per atom, 5.39 g/cm³", "Neighbours: Ga has 4 As at 2.44 Å [GaAs₄ tetrahedron]. As has 4 Ga at 2.44 Å. The shortest Ga–Ga distance is 3.98 Å.", "Formation energy: −0.450 eV per atom, from α-Ga (space group Cmce) and black As (space group Cmce; HSEsol puts this form 19 meV per atom lower than grey As).", "Magnetism: no moments.", "r²SCAN had relaxed the crystal to 22.74 Å³ per atom.", "Band gap (HSEsol): 1.42 eV, direct, at Γ. On this structure r²SCAN's gap is 1.12 eV, and direct."]}, "run_times": {"this_calculation": ["r²SCAN single point, 4 runs (2 atoms): from 1 s (6×6×6 k-mesh) to 3 s (6×6×6 k-mesh, spin-polarised) on 4 vCPUs (Intel Xeon), summing to 8 s.", "r²SCAN relaxation (2 atoms, 7×7×7 k-mesh, 4 steps): 4 s on 4 vCPUs (Intel Xeon).", "HSEsol relaxation (2 atoms, 6×6×6 k-mesh, 4 steps): 18 s on 16 vCPUs (Intel Xeon).", "r²SCAN single point with band energies, 2 runs (2 atoms, 6×6×6 k-mesh): 2 s (bands at 68 k-points) and 2 s (bands at 2 k-points) on 4 vCPUs (Intel Xeon).", "HSEsol single point with band energies (2 atoms, 7×7×7 k-mesh, bands at 2 k-points): 7 s on 16 vCPUs (Intel Xeon).", "Together these used 7.7 vCPU-minutes."]}}